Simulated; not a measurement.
{"formula": "Ba12Ga3O4", "space_group": "Im-3", "property": "phonon-limited electrical resistivity", "method": {"name": "An attempt at harmonic phonons and their coupling to the electrons by linear response in r²SCAN, without spin–orbit coupling", "program": "dft", "known_error": "In our tests, several metals that have been made had an imaginary phonon in PBEsol, and of the 48 that didn't, three had one in r²SCAN."}, "notes": ["The second relaxation and the linear response have no dispersion forces."], "structure": {"cell": {"a": 10.826}, "sites": [["Ba", "24g", 0, 0.2271, 0.2819], ["Ga", "6b", 0, 0.5, 0.5], ["O", "8c", 0.25, 0.25, 0.25]], "relaxed_in": "r²SCAN+rVV10", "starting_structure": "a calculated one from the Alexandria database"}, "values": {"resistivity_300K_microohm_cm": null}, "ground_state": {"method": "r²SCAN+rVV10", "program": "dft", "energy_above_hull_meV_per_atom": 23, "magnetic_order": "none"}, "notes_on_the_results": {"notes": ["No value is given. In r²SCAN it has an imaginary harmonic phonon, of 1.8i meV at q = (1, 0, 0) in the reciprocal axes of the cell that is given, which is small enough to be an error of the meshes or the functional. Over the three modes of that frequency, Ba has 92% of the atoms' mean square displacement. Of the mean square motion between Ba and its nearest neighbours (O), 2% is along the bonds and the rest across them. No larger mesh was tried, by our limits on a calculation's memory and time. For the linear response, the crystal was first relaxed again in r²SCAN, where its volume is 1.9% larger."]}, "run_times": {"this_property": ["r²SCAN single point (19 atoms, 3×3×3 k-mesh): 7 s on 4 vCPUs (Intel Xeon 6975P-C).", "r²SCAN single point (19 atoms, 6×6×6 k-mesh): 7 s on 16 vCPUs (AMD EPYC 9R45).", "r²SCAN relaxation (19 atoms, 4×4×4 k-mesh, 4 steps): 18 s on 4 vCPUs (Intel Xeon 6975P-C).", "r²SCAN DFPT electron–phonon coupling with its ground state, Boltzmann resistivity and Eliashberg equations, completed despite an imaginary phonon (19 atoms, 4×4×4 k-mesh, 2×2×2 q-mesh, 10×10×10 fine k- and q-mesh): 35 min on 60 vCPUs (Intel Xeon).", "Together these used 35 vCPU-hours."]}}